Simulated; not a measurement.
{"formula": "Ag3Cr2TiSe6", "space_group": "C2/m", "property": "orbital make-up of the electronic states", "method": {"name": "r²SCAN, with Löwdin's projections of the states", "program": "our DFT code", "known_error": "In our tests on 61 crystals, our DFT code and VASP agreed within 0.05 eV on a centre and 1 point on a share nine times in ten, but another choice of orbitals often changes a share by 10 to 60% of itself, and typically moves a centre by 0.1 eV, or by 0.3 for an early metal's d and 0.7 for a metal's p."}, "notes": ["Our DFT code projects the states on free atoms' orbitals, made orthogonal by Löwdin's method, and our own script averages over energy, so counts and shares are approximate.", "A shell's centre is the mean energy of the middle 80% of its filled states, over all its element's atoms, and its marks are the means around their 10% and 90% points. Its count includes its share of the bonds, so a formally empty shell has one too.", "Energies are from the Fermi level, and states are counted down to −12 eV, or −17 for Cr 3d, Ti 3d and Se 4p. A shell may have gaps between its marks, so its centre is a mean and needn't be a level. Weight in a distant band can pull a mark far out, and the centre too.", "Densities of states are of both spins, and are converged to about 5%, except beside narrow peaks and in dips. Those at the Fermi level are averaged over about 0.1 eV, so beside a steep edge they take in its tail.", "The rest of the states lies in shells that aren't named, such as most elements' outer s, or in no orbital, as between the atoms. Most metals' empty p shells aren't projected on, so their neighbours' counts and shares take in part of that weight.", "These states are calculated without spin–orbit coupling, which would split Se 4p.", "The remaining notes are on the crystal's structure and ground state.", "r²SCAN can give a metal moments that are too large, or that the real one lacks, and can choose the wrong order."], "caution": "The crystal's structure or ground state is in some doubt; see the notes after the results.", "structure": {"cell": {"a": 6.413, "b": 11.094, "c": 7.984, "beta": 104.39}, "sites": [["Ag", "2a", 0, 0, 0], ["Ag", "4g", 0, 0.2965, 0], ["Cr", "4h", 0, 0.1671, 0.5], ["Ti", "2d", 0, 0.5, 0.5], ["Se", "4i", 0.1048, 0, 0.3203], ["Se", "8j", 0.114, 0.329, 0.3189]], "relaxed_in": "r²SCAN", "starting_structure": "a calculated one from the Alexandria database"}, "values": {"filled_shells": {"Ag 4d": {"electrons_per_atom": 9.8, "centre_eV": -4.6, "lower_mark_eV": -5.6, "upper_mark_eV": -3.4}, "Cr 3d": {"electrons_per_atom": 4.7, "centre_eV": -2.85, "lower_mark_eV": -5.4, "upper_mark_eV": -1.6}, "Ti 3d": {"electrons_per_atom": 2.6, "centre_eV": -2.45, "lower_mark_eV": -6.9, "upper_mark_eV": -0.1}, "Se 4p": {"electrons_per_atom": 4.7, "centre_eV": -3.6, "lower_mark_eV": -5.8, "upper_mark_eV": -1.8}}, "states_at_the_fermi_level_per_eV_per_atom": 0.045, "mean_states_per_eV_per_atom_in_ranges_from_the_fermi_level": {"−1.5 to 0 eV": 0.18, "−0.3 to 0 eV": 0.24, "0 to 0.3 eV": 0.048, "0 to 1.5 eV": 0.49}, "shares_at_the_fermi_level_percent": {"Ti 3d": 77, "Se 4p": 10, "Cr 3d": 5, "Ag 4d": 1, "the rest": 7}, "states_at_the_fermi_level_per_eV_per_atom_of_its_element": {"Ag 4d": 0.001, "Cr 3d": 0.012, "Ti 3d": 0.42, "Se 4p": 0.009}}, "ground_state": {"method": "r²SCAN", "program": "our DFT code", "energy_above_hull_meV_per_atom": 67, "magnetic_order": "ferrimagnetic", "kind_of_order_is_decided_in_this_method": false}, "notes_on_the_results": {"notes": ["Within 1.5 eV of the Fermi level the density of states, per eV and atom and averaged over about 0.1 eV, is highest (0.74) at +0.65 eV. Within 1.5 eV of the Fermi level it is lowest (0.034) at +0.10 eV.", "The remaining notes are on the crystal's structure and ground state.", "The magnetic order is undecided, since the lowest states are too close to rank with confidence.", "The gap depends on the order: in r²SCAN and on the same k-points, another state, with opposed spins and no net moment, has a gap of 0.41 eV.", "The ground state's bands, in r²SCAN, touch or overlap only slightly, and that functional can close a real gap."]}, "run_times": {"this_property": ["Our DFT code, r²SCAN single point with density of states (12 atoms, 245 k-points, 1,296-point k-mesh for the density of states, spin-polarised): 2.7 min on 16 vCPUs (AMD EPYC)."]}}